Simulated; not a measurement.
{"formula": "HfMo2O8", "space_group": "P-3m1", "property": "Seebeck coefficient against doping and temperature", "of": {"carriers": "holes"}, "method": {"name": "Boltzmann equation at a constant relaxation time, on r²SCAN's bands with spin–orbit coupling and without rVV10", "program": "The DFT code and BoltzTraP2 26.3.1", "known_error": "In our only tests with gaps over 1 eV in r²SCAN, on three oxides and TiCoSb, whose gaps reach 2.2 eV, it fell short of all 14 measured coefficients, typically by a third."}, "notes": ["BoltzTraP2 interpolated the bands from 65 k-points that symmetry leaves distinct, and misses further points near the edges by about 3 meV.", "Each mass is that of one parabolic band with as many holes and the same conductivity or Seebeck coefficient.", "The values without an axis are for grains of all orientations side by side.", "While one sign of carrier conducts, the coefficient depends on how the relaxation time changes with energy, and not on its length. The second set of values has scattering in proportion to the density of states, which in doped crystals missed measurements by more, nearly always falling short, and sometimes had the wrong sign.", "Doping only moves the Fermi level in the static crystal's bands, which is crude at 10²¹ per cm³. Phonon drag and polarons are left out, and whether the crystal can be so doped or so heated isn't calculated.", "The remaining notes are on the crystal's structure and ground state.", "In a wide-gap oxide of Ti, V, Nb, Ta, Mo or W, the gap in r²SCAN+rVV10 is typically 0 to 15% below the measured edge of absorption, by our tests."], "caution": "Some of these results are doubtful; see the notes after them.", "values": {"net_doping_per_cm3": [1e+18, 1e+19, 1e+20, 1e+21], "seebeck_coefficient_microvolt_per_K": {"300 K": [778, 580, 382, 190], "600 K": [852, 653, 455, 259], "900 K": [894, 696, 498, 300]}, "seebeck_coefficient_with_scattering_by_density_of_states_microvolt_per_K": {"300 K": [724, 526, 329, 147], "600 K": [817, 619, 421, 227], "900 K": [870, 672, 474, 278]}, "seebeck_coefficient_by_axis_microvolt_per_K": {"a": {"300 K": [776, 577, 380, 187], "600 K": [850, 652, 454, 258], "900 K": [897, 698, 500, 303]}, "c": {"300 K": [785, 586, 389, 198], "600 K": [855, 656, 458, 261], "900 K": [889, 691, 492, 294]}}, "conductivity_over_relaxation_time_1e18_per_ohm_m_s": {"300 K": [0.0068, 0.068, 0.67, 6.1], "600 K": [0.0046, 0.046, 0.46, 4.4], "900 K": [0.0036, 0.036, 0.36, 3.5]}, "conductivity_over_relaxation_time_by_axis_1e18_per_ohm_m_s": {"a": {"300 K": [0.0072, 0.072, 0.72, 6.5], "600 K": [0.0048, 0.048, 0.48, 4.5], "900 K": [0.0037, 0.037, 0.37, 3.6]}, "c": {"300 K": [0.006, 0.06, 0.59, 5.5], "600 K": [0.0042, 0.042, 0.42, 4.0], "900 K": [0.0033, 0.033, 0.33, 3.2]}}, "fermi_level_below_the_valence_band_top_eV": {"300 K": [-0.18, -0.12, -0.06, 0.01], "600 K": [-0.41, -0.29, -0.17, -0.05], "900 K": [-0.66, -0.49, -0.31, -0.12]}, "conductivity_mass_in_electron_masses": {"300 K": [4.1, 4.1, 4.2, 4.6], "600 K": [6.1, 6.1, 6.2, 6.5], "900 K": [7.9, 7.9, 7.9, 8.1]}, "seebeck_mass_in_electron_masses": {"300 K": [9.1, 9.1, 9.1, 8.8], "600 K": [8.0, 8.0, 8.0, 7.9], "900 K": [7.4, 7.4, 7.4, 7.3]}, "highest_power_factor_over_relaxation_time_1e10_W_per_m_K2_s": {"300 K": 22, "600 K": 29, "900 K": 31}, "doping_at_that_power_factor_per_cm3": {"300 K": 1e+21, "600 K": 1e+21, "900 K": 1e+21}, "seebeck_coefficient_at_that_power_factor_microvolt_per_K": {"300 K": 190, "600 K": 259, "900 K": 300}, "gap_of_these_bands_eV": 3.7}, "structure": {"cell": {"a": 5.878, "c": 5.637}, "sites": [["Hf", "1a", 0, 0, 0], ["Mo", "2d", "1/3", "2/3", 0.3065], ["O", "2d", "1/3", "2/3", 0.6082], ["O", "6i", 0.1669, 0.8331, 0.2066]], "relaxed_in": "r²SCAN+rVV10", "starting_structure": "a calculated one from the Open Quantum Materials Database"}, "ground_state": {"method": "r²SCAN+rVV10", "program": "dft", "energy_above_hull_meV_per_atom": 27, "magnetic_order": "none"}, "notes_on_the_results": {"notes": ["The bands have a gap of 3.70 eV, against a gap of 3.77 eV without spin–orbit coupling.", "Within 0.3 eV of their top, the valence bands have maxima at a point near k = (0, 0.35, 0.18) (6 valleys), at Γ (one valley, shared by 2 bands, 0.07 eV lower), at Γ (one valley, 0.11 eV lower), at Γ (one valley, 0.13 eV lower) and further off at other points. Here k is in the reciprocal axes of the conventional cell. Valleys with a barrier of under 15 meV between them count as one.", "The highest power factor is sought among the dopings of 10¹⁷ to 10²¹ per cm³ that give the coefficient the carriers' own sign, and leave the Fermi level within 0.5 eV of the gap. At 300, 600 and 900 K it is still rising at one of those limits.", "The remaining notes are on the crystal's structure and ground state.", "The crystal lies 27 meV per atom above another structure of this formula, one from the Materials Project in space group C2/c."]}, "run_times": {"this_property": ["r²SCAN single point, 2 runs (11 atoms): 7 s (4×4×4 k-mesh) and 10 s (336 k-points) on 4 vCPUs (AMD EPYC).", "r²SCAN single point with band energies, 3 runs (11 atoms, 4×4×4 k-mesh): from 7 s (bands at 15 k-points) to 10 s (bands at 52 k-points) on 4 vCPUs (AMD EPYC), summing to 24 s.", "r²SCAN+SOC single point with band energies, 2 runs (11 atoms, 4×4×4 k-mesh): 10 s (bands at 42 k-points) and 12 s (bands at 63 k-points) on 16 vCPUs (AMD EPYC).", "BoltzTraP2, band interpolation and Boltzmann transport (11 atoms, 14 bands, 65 irreducible k-points): 5 s on 4 vCPUs (AMD EPYC).", "BoltzTraP2, band interpolation and search for valleys (11 atoms, 14 bands, 65 irreducible k-points): 2 s on 4 vCPUs (AMD EPYC).", "Together these used 9.1 vCPU-minutes."]}}